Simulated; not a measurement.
{"formula": "MnBr2·2H2O", "space_group": "C2/m", "property": "electronic permittivity and Born charges", "method": {"name": "HSE06 perturbation theory, with the ions held, on the structure from r²SCAN+U+rVV10 (U = 1.7 eV on Mn), in its magnetic order", "program": "dft", "known_error": "In our tests of HSE06 on 15 magnetic insulators, beside four in which it gave no value or didn't finish, the electronic permittivity was typically 6% from the measured one, and no crystal's mean error was much over 10%, except in two compounds of Eu, whose values were 20 and 51% too high, but no tested crystal was molecular or hydrogen-bonded or was made of layers or chains."}, "notes": ["The indices and the reflectance, at normal incidence, hold well below the gap and above the vibrations, and the polarisability is by Clausius and Mossotti's relation. A single permittivity is a mean over directions, and the single index and the reflectance follow from the mean electronic permittivity. The principal indices are listed lowest first, and the birefringence is their spread.", "Tensors have x along a and y in the plane of a and b, and a Born tensor is that of the atom at its site's listed position, with a row for each direction of the field.", "The structure's stability wasn't tested in HSE06.", "The remaining notes are on the crystal's structure and ground state.", "In our tests on oxides of divalent Mn or Ni, the gap in r²SCAN with a U was mostly too narrow, by up to 1.8 eV.", "r²SCAN+U+rVV10 can choose the wrong magnetic order, or give one to a crystal that really has none."], "caution": "Some of these results are doubtful; see the notes after them.", "structure": {"cell": {"a": 7.644, "b": 8.841, "c": 3.861, "beta": 97.43}, "sites": [["Mn", "2a", 0, 0, 0], ["O", "4g", 0, 0.2399, 0], ["H", "8j", 0.0784, 0.3053, 0.1524], ["Br", "4i", 0.2505, 0, 0.5514]], "relaxed_in": "r²SCAN+U+rVV10 (U = 1.7 eV on Mn)", "starting_structure": "a calculated one from the Materials Project"}, "values": {"electronic_permittivity": 2.97, "refractive_index": 1.72, "principal_refractive_indices": [1.656, 1.709, 1.798], "birefringence": 0.143, "reflectance_below_the_gap": 0.07, "electronic_polarisability_Å3_per_formula_unit": 12.2, "electronic_permittivity_tensor": [[3.02, 0, 0.15], [0, 2.74, 0], [0.15, 0, 3.13]], "born_charges_e": [{"site": "Mn", "mean": 2.36, "tensor": [[2.27, 0, -0.03], [0, 2.1, 0], [0.04, 0, 2.71]]}, {"site": "O", "mean": -1.24, "tensor": [[-1.11, 0, -0.27], [0, -1.5, 0], [-0.24, 0, -1.11]]}, {"site": "H", "mean": 0.61, "tensor": [[0.62, 0.32, 0.23], [0.3, 0.62, 0.3], [0.2, 0.25, 0.57]]}, {"site": "Br", "mean": -1.15, "tensor": [[-1.27, 0, -0.17], [0, -0.79, 0], [-0.18, 0, -1.39]]}]}, "ground_state": {"method": "r²SCAN+U+rVV10", "program": "dft", "energy_above_hull_meV_per_atom": 0, "magnetic_order": "antiferromagnetic"}, "notes_on_the_results": {"notes": ["Those differ slightly, which adds to the error of any difference between the runs, and can by itself fail a check.", "The field's k-mesh was a little too coarse. So HSE06's response is corrected by half of the change that PBEsol+U shows from that mesh to a converged one, since HSE06's electronic permittivity changed by about that share in our tests. Uncorrected, the mean electronic permittivity is 2.95."]}, "run_times": {"this_property": ["HSE06 single point (36 atoms, 9 k-points, spin-polarised): 28 s on 16 vCPUs (Intel Xeon).", "HSE06 DFPT permittivity and Born charges with their ground state (36 atoms, 9 k-points, spin-polarised): 12 min on 32 vCPUs (AMD EPYC).", "PBEsol+U single point (36 atoms, 24 k-points, spin-polarised): 9 s on 16 vCPUs (AMD EPYC).", "PBEsol+U single point (36 atoms, 75 k-points, spin-polarised): 20 s on 16 vCPUs (AMD EPYC).", "PBEsol+U single point with band energies, 3 runs (36 atoms, 75 k-points, spin-polarised): from 10 s (bands at 15 k-points) to 39 s (bands at 38 k-points) on 16 vCPUs, summing to 82 s.", "PBEsol+U DFPT permittivity and Born charges with their ground state (36 atoms, 9 k-points, spin-polarised): 55 s on 16 vCPUs (AMD EPYC).", "PBEsol+U DFPT permittivity and Born charges with their ground state (36 atoms, 24 k-points, further k-points of its own for the field's response, spin-polarised): 35 s on 16 vCPUs (Intel Xeon).", "Together these used 7.6 vCPU-hours."]}}